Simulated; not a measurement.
{"formula": "C16H28N2NiO10S4", "space_group": "P-1", "property": "electric field gradients and quadrupole couplings", "method": {"name": "r²SCAN+rVV10", "program": "our DFT code", "known_error": "In our tests on 74 crystals, 83 quadrupole couplings of various elements lay typically 10% from the measured ones, and within 25% four times in five, though small ones can be far off."}, "notes": ["The gradients are for atoms at rest. Vzz is the tensor's principal value of largest size. A coupling is the size of eQVzz/h, for the isotope's tabulated quadrupole moment Q (Stone, IAEA, INDC(NDS)-0833, 2021). A site's number counts its element's sites in the structure's order.", "The gradient at Ni is less sure than the known error says. In our repeats of gradients over 0.3 × 10²¹ V/m² that passed our other checks, our DFT code's and VASP's sizes differed by over a quarter at 17 of 48 sites of Ni and 12 of 44 of Ir, against 4% of all others.", "Our tests had no ²H, and no ¹⁴N in a molecule. Where water or a CH₃, NH₃ or NH₄ group turns, a measured coupling is an average, and can be far smaller."], "caution": "Some of these results are doubtful; see the notes after them.", "values": {"sites": {"N": {"Vzz_1e21_V_per_m2": -2.46, "asymmetry": 0.97, "isotope": "14N", "quadrupole_coupling_size_MHz": 1.22, "highest_NQR_line_MHz": 1.21}, "H1": {"Vzz_1e21_V_per_m2": 2.67, "asymmetry": 0.03, "isotope": "2H", "quadrupole_coupling_size_MHz": 0.185, "highest_NQR_line_MHz": 0.14}, "H2": {"Vzz_1e21_V_per_m2": 2.63, "asymmetry": 0.07, "isotope": "2H", "quadrupole_coupling_size_MHz": 0.182, "highest_NQR_line_MHz": 0.139}, "H3": {"Vzz_1e21_V_per_m2": 3.82, "asymmetry": 0.11, "isotope": "2H", "quadrupole_coupling_size_MHz": 0.264, "highest_NQR_line_MHz": 0.205}, "H4": {"Vzz_1e21_V_per_m2": 2.8, "asymmetry": 0.07, "isotope": "2H", "quadrupole_coupling_size_MHz": 0.194, "highest_NQR_line_MHz": 0.149}, "H5": {"Vzz_1e21_V_per_m2": 2.81, "asymmetry": 0.02, "isotope": "2H", "quadrupole_coupling_size_MHz": 0.195, "highest_NQR_line_MHz": 0.147}, "H6": {"Vzz_1e21_V_per_m2": 2.66, "asymmetry": 0.02, "isotope": "2H", "quadrupole_coupling_size_MHz": 0.184, "highest_NQR_line_MHz": 0.139}, "H7": {"Vzz_1e21_V_per_m2": 2.77, "asymmetry": 0.03, "isotope": "2H", "quadrupole_coupling_size_MHz": 0.191, "highest_NQR_line_MHz": 0.145}, "H8": {"Vzz_1e21_V_per_m2": 3.66, "asymmetry": 0.12, "isotope": "2H", "quadrupole_coupling_size_MHz": 0.253, "highest_NQR_line_MHz": 0.197}, "H9": {"Vzz_1e21_V_per_m2": 2.33, "asymmetry": 0.04, "isotope": "2H", "quadrupole_coupling_size_MHz": 0.161, "highest_NQR_line_MHz": 0.122}, "H10": {"Vzz_1e21_V_per_m2": 2.6, "asymmetry": 0.05, "isotope": "2H", "quadrupole_coupling_size_MHz": 0.18, "highest_NQR_line_MHz": 0.137}, "H11": {"Vzz_1e21_V_per_m2": 2.16, "asymmetry": 0.16, "isotope": "2H", "quadrupole_coupling_size_MHz": 0.149, "highest_NQR_line_MHz": 0.118}, "H12": {"Vzz_1e21_V_per_m2": 2.7, "asymmetry": 0.06, "isotope": "2H", "quadrupole_coupling_size_MHz": 0.187, "highest_NQR_line_MHz": 0.143}, "H13": {"Vzz_1e21_V_per_m2": 2.59, "asymmetry": 0.01, "isotope": "2H", "quadrupole_coupling_size_MHz": 0.179, "highest_NQR_line_MHz": 0.135}, "H14": {"Vzz_1e21_V_per_m2": 2.6, "asymmetry": 0.06, "isotope": "2H", "quadrupole_coupling_size_MHz": 0.18, "highest_NQR_line_MHz": 0.138}, "Ni": {"Vzz_1e21_V_per_m2": -13.3, "asymmetry": 0.09, "isotope": "61Ni", "quadrupole_coupling_size_MHz": 52.1, "highest_NQR_line_MHz": 26.1}, "C1": {"Vzz_1e21_V_per_m2": -0.67, "asymmetry": 0.88}, "C2": {"Vzz_1e21_V_per_m2": 3.64, "asymmetry": 0.15}, "C3": {"Vzz_1e21_V_per_m2": 1.07, "asymmetry": 0.9}, "C4": {"Vzz_1e21_V_per_m2": 3.52, "asymmetry": 0.18}, "C5": {"Vzz_1e21_V_per_m2": 0.56, "asymmetry": 0.58}, "C6": {"Vzz_1e21_V_per_m2": 3.46, "asymmetry": 0.16}, "C7": {"Vzz_1e21_V_per_m2": 3.9, "asymmetry": 0.75}, "C8": {"Vzz_1e21_V_per_m2": 3.71, "asymmetry": 0.31}, "O1": {"Vzz_1e21_V_per_m2": -14.0, "asymmetry": 0.78, "isotope": "17O", "quadrupole_coupling_size_MHz": 8.65, "highest_NQR_line_MHz": 2.37}, "O2": {"Vzz_1e21_V_per_m2": -14.9, "asymmetry": 0.16, "isotope": "17O", "quadrupole_coupling_size_MHz": 9.24, "highest_NQR_line_MHz": 2.76}, "O3": {"Vzz_1e21_V_per_m2": -13.4, "asymmetry": 0.17, "isotope": "17O", "quadrupole_coupling_size_MHz": 8.31, "highest_NQR_line_MHz": 2.48}, "O4": {"Vzz_1e21_V_per_m2": -13.2, "asymmetry": 0.25, "isotope": "17O", "quadrupole_coupling_size_MHz": 8.18, "highest_NQR_line_MHz": 2.42}, "O5": {"Vzz_1e21_V_per_m2": 12.4, "asymmetry": 0.12, "isotope": "17O", "quadrupole_coupling_size_MHz": 7.66, "highest_NQR_line_MHz": 2.29}, "S1": {"Vzz_1e21_V_per_m2": 13.8, "asymmetry": 0.12, "isotope": "33S", "quadrupole_coupling_size_MHz": 23.1, "highest_NQR_line_MHz": 11.6}, "S2": {"Vzz_1e21_V_per_m2": 13.4, "asymmetry": 0.27, "isotope": "33S", "quadrupole_coupling_size_MHz": 22.4, "highest_NQR_line_MHz": 11.4}}}, "structure": {"cell": {"a": 5.994, "b": 8.304, "c": 12.509, "alpha": 104.06, "beta": 95.77, "gamma": 107.36}, "sites": [["N", "2i", 0.2689, 0.3676, 0.817], ["H", "2i", -0.0112, 0.0568, 0.6724], ["H", "2i", -0.0046, 0.438, 0.7461], ["H", "2i", 0.0092, 0.66, 0.6454], ["H", "2i", 0.0929, 0.7198, 0.1792], ["H", "2i", 0.0966, 0.1335, 0.4963], ["H", "2i", 0.1024, 0.3498, 0.5559], ["H", "2i", 0.2211, 0.8665, 0.3867], ["H", "2i", 0.2146, 0.827, 0.7273], ["H", "2i", 0.306, 0.4666, 0.8924], ["H", "2i", 0.2984, 0.2613, 0.8379], ["H", "2i", 0.3468, 0.7429, 0.5815], ["H", "2i", 0.3809, 0.54, 0.2073], ["H", "2i", 0.414, 0.1671, 0.6496], ["H", "2i", 0.4214, 0.5484, 0.7316], ["Ni", "1a", 0, 0, 0], ["C", "2i", 0.0351, 0.8268, 0.3469], ["C", "2i", 0.017, 0.3191, 0.7613], ["C", "2i", 0.1303, 0.235, 0.5754], ["C", "2i", 0.3036, 0.7607, 0.0247], ["C", "2i", 0.3895, 0.286, 0.6342], ["C", "2i", 0.4303, 0.9316, 0.1188], ["C", "2i", 0.4373, 0.6564, 0.4401], ["C", "2i", 0.4414, 0.4281, 0.7451], ["O", "2i", 0.1804, 0.7167, 0.6685], ["O", "2i", 0.2827, 0.5116, 0.4145], ["O", "2i", 0.3898, 0.6416, 0.0143], ["O", "2i", 0.3836, 0.0559, 0.8216], ["O", "2i", 0.4693, 0.7806, 0.5339], ["S", "2i", 0.0438, 0.7456, 0.9448], ["S", "2i", 0.2998, 0.0911, 0.1366]], "relaxed_in": "r²SCAN+rVV10", "starting_structure": "a measured one from the Crystallography Open Database"}, "ground_state": {"method": "r²SCAN+rVV10", "program": "our DFT code", "energy_above_hull_meV_per_atom": 133, "magnetic_order": "none"}, "notes_on_the_results": {"notes": ["By Löwdin's projections, N's p orbital along the axis of Vzz holds 1.42 electrons, and the two across it 1.27 each on average. These counts move charge from anions to cations, so they compare only between sites with like neighbours, and to about 0.03 electron. In our tests an imbalance of under 0.2 electron followed the gradient poorly.", "Where the asymmetry is near 1, Vzz's sign and axis say little.", "The remaining notes are on the crystal's structure and ground state.", "Its volume ends 6% smaller than in the measured structure from which it began. The calculation leaves out thermal and zero-point expansion.", "In our tests on crystals of molecules, so narrow a gap in r²SCAN+rVV10 was typically 40 to 50% narrower than HSE06's."]}, "run_times": {"this_property": ["Our DFT code, r²SCAN+rVV10 single point with electric field gradients (61 atoms, 80 k-points): 30 s on 16 vCPUs (AMD EPYC).", "Our DFT code, r²SCAN+rVV10 single point (61 atoms, 80 k-points): 50 s on 16 vCPUs (Intel Xeon).", "Together these used 21 vCPU-minutes."]}}